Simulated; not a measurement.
{"formula": "SrYON", "space_group": "Pbcm", "property": "refractive index and optical absorption", "method": {"name": "r²SCAN by independent particles, moved to HSE06's gap, without excitons, local fields, phonons or spin–orbit coupling", "program": "dft", "known_error": "In our tests on 54 crystals with direct gaps over 1.2 eV, it missed the refractive index measured below the gap by 3% on average, while Abbe numbers were about a quarter too high, and absorption near the edge was often only half the measured."}, "notes": ["The onsets share the error of HSE06's gap. In our tests on 150 semiconductors to which it gave 1 to 4 eV, HSE06 missed the measured gap by 0.3 eV on average, and was up to about 1 eV too narrow in ionic ones.", "The remaining notes are on the crystal's structure and ground state.", "The gap in r²SCAN is typically 20 to 30% too narrow, by our tests."], "structure": {"cell": {"a": 8.263, "b": 7.207, "c": 5.001}, "sites": [["Sr", "4d", 0.131, 0.0858, 0.25], ["Y", "4d", 0.3831, 0.5877, 0.25], ["O", "4d", 0.1419, 0.434, 0.25], ["N", "4d", 0.3904, 0.9058, 0.25]], "relaxed_in": "r²SCAN", "starting_structure": "a calculated one from the Open Quantum Materials Database"}, "values": {"refractive_index_at_long_wavelengths": 2.12, "electronic_permittivity": 4.5, "refractive_index_at_589_nm": 2.25, "refractive_index_at_589_nm_by_polarisation": {"along a": 2.19, "along b": 2.27, "along c": 2.3}, "birefringence_at_long_wavelengths": 0.045, "birefringence_at_589_nm": 0.115, "abbe_number": null, "onset_of_direct_absorption_at_1_per_μm_eV": 2.48, "onset_above_band_gap_eV": 0.2, "onset_of_direct_absorption_at_10_per_μm_eV": 3.41, "direct_absorption_at_589_nm_per_μm": 0, "efficiency_of_an_ideal_solar_cell_0.5_μm_thick_by_direct_absorption_percent": 12.1}, "ground_state": {"method": "r²SCAN", "program": "dft", "energy_above_hull_meV_per_atom": 128, "magnetic_order": "none"}, "notes_on_the_results": {"notes": ["Every transition is moved up by 0.61 eV, which makes the least direct gap 2.29 eV, as in HSE06. That is also its band gap.", "The transition across r²SCAN's least direct gap, at Γ, is weak: its Kane energy 2|p|²/m is 0.35 eV, as a mean over polarisations (0.00 along a, 0.00 along b and 1.1 along c). The first transition at that point whose mean Kane energy is 1 eV or more lies 1.03 eV higher.", "Some polarisation reaches 1 per μm at 2.42 eV, and at 3.32 eV all of them do, a spread of 0.89 eV. By axis, it is first reached at 3.32 eV along a, 2.45 eV along b and 2.42 eV along c.", "Up to 9 eV, the mean ε₂, smoothed by 0.1 eV, has peaks of 3.6 at 4.9 eV and 4.1 at 7.4 eV.", "The mean index rises by 0.1536 from 656 to 486 nm, for an Abbe number of 8.2, which doesn't count, since the crystal absorbs at or near those wavelengths.", "Sunlight (AM1.5G) offers 9.2 mA/cm² above the band gap of 2.29 eV, of which a film 500 nm thick on a mirror, with no reflection at its front, absorbs 6.6. With only the radiative loss of a perfect absorber with that gap, a film's efficiency would be 12.1%."]}, "run_times": {"this_property": ["HSE06 single point with band energies (16 atoms, 54 k-points, bands at 4 k-points): 22 s on 16 vCPUs (AMD EPYC).", "r²SCAN single point with independent-particle optics (16 atoms, 60 k-points, 30-point k-mesh for the optics, 163 bands, k·p interpolation between the k-points): 82 s on 4 vCPUs (AMD EPYC).", "r²SCAN single point with independent-particle optics (16 atoms, 60 k-points, 1 k-point for the optics, 66 empty bands): 16 s on 4 vCPUs (AMD EPYC).", "Together these used 12 vCPU-minutes."]}}